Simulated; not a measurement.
{"formula": "Y5Pt", "space_group": "C2/m", "property": "plasma frequency and Fermi velocity", "method": {"name": "r²SCAN", "program": "The DFT code and BoltzTraP2 26.3.1", "known_error": "In our tests on 28 metals, its plasma frequencies missed the measured ones by 13% in the median and were mostly too high, most of all in the magnets Fe and FeSn, at 1.7 and 2.6 times the measured."}, "notes": ["BoltzTraP2 interpolated the bands from 853 irreducible k-points. The sums over the Fermi surface are at 300 K, without spin–orbit coupling. The plasma frequency is Drude's, unscreened. All electrons are taken to have one mean free path λ, which isn't calculated. Correlations that make electrons heavier are left out.", "These are the figures of the magnetic order that is given, and can change much with that order.", "The remaining notes are on the crystal's structure and ground state.", "r²SCAN can give a metal moments that are too large, or that the real one lacks, and can choose the wrong order."], "structure": {"cell": {"a": 12.259, "b": 3.662, "c": 8.511, "beta": 112.56}, "sites": [["Y", "2a", 0, 0, 0], ["Y", "4i", 0.3311, 0, 0.21], ["Y", "4i", 0.3691, 0, 0.6256], ["Pt", "2c", 0, 0, 0.5]], "relaxed_in": "r²SCAN", "starting_structure": "a calculated one from the Alexandria database"}, "values": {"plasma_frequency_eV": 2.68, "rms_fermi_velocity_1e5_m_per_s": 3.38, "resistivity_times_mean_free_path_1e-16_ohm_m2": 24.9, "lowest_plasma_frequency_eV": 2.38, "highest_plasma_frequency_eV": 3.12, "resistivity_times_mean_free_path_along_best_axis_1e-16_ohm_m2": 19.2, "resistivity_times_mean_free_path_along_worst_axis_1e-16_ohm_m2": 30.3, "spin_polarisation_of_current_percent": -4}, "ground_state": {"method": "r²SCAN", "program": "dft", "energy_above_hull_meV_per_atom": 99, "magnetic_order": "ferromagnetic"}, "notes_on_the_results": {"notes": ["The plasma frequency is 3.12 eV along b, 2.48 at 3° from [10−1] and 2.38 at 19° from [101], with a root mean square of 2.68.", "The resistivity times λ is 19.2 × 10⁻¹⁶ Ω m² along b, 28.4 at 4° from c and 30.3 at 4° from the normal to the bc plane, with a harmonic mean of 24.9.", "The mean plasma frequency is 1.86 eV for the majority spin and 1.93 eV for the minority spin, which add in squares. In these sums the two spins have 0.45 and 0.26 states per eV and atom, with root-mean-square velocities of 2.95 and 4.02 × 10⁵ m/s. With one relaxation time, the current's spin polarisation is 4%, in favour of the minority spin."]}, "run_times": {"this_property": ["r²SCAN single point with band energies, 5 runs (6 atoms, 576 k-points, spin-polarised): from 24 s (bands at 314 k-points) to 46 s (bands at 320 k-points) on 16 vCPUs (AMD EPYC), summing to 3.1 min.", "BoltzTraP2, band interpolation and Boltzmann transport, 3 runs (6 atoms, 11 bands): from 4 s (121 irreducible k-points) to 7 s (853 irreducible k-points) on 4 vCPUs (AMD EPYC), summing to 15 s.", "Together these used 50 vCPU-minutes."]}}